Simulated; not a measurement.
{"formula": "Pd8Ga2Sn", "space_group": "C2/m", "property": "optical response and colour of a metal", "method": {"name": "r²SCAN", "program": "dft", "known_error": "In our tests on 21 metals, its reflectance near 633 nm missed the measured one by 4 percentage points in the median, but by 19 to 28 in copper, TiN and AuAl₂, and in an earlier test by 38 in VN."}, "notes": ["The spectrum is that of independent particles, without local fields or spin–orbit coupling. The free electrons' damping isn't calculated, but taken as 0.1 eV. The transitions between bands are smeared by 0.1 eV, and their lifetimes, which would smooth peaks and dips, are left out.", "A reflectance is a flat surface's at normal incidence, and the colour is that of its mirror reflection in daylight. They and ε are means over polarisations. The film is free-standing and has that mean ε, and the sunlight is AM1.5G. The sphere is far smaller than the wavelength, and a value for a range is a mean over photon energy.", "The lowest plasmon is taken as the first energy at which ε₁ rises through zero with an ε₂ under 2, or under 5 if that zero is sharp."], "structure": {"cell": {"a": 14.013, "b": 4.062, "c": 6.293, "beta": 109.72}, "sites": [["Pd", "4i", 0.0999, 0, 0.4728], ["Pd", "4i", 0.1768, 0, 0.936], ["Pd", "4i", 0.3314, 0, 0.751], ["Pd", "4i", 0.4642, 0, 0.2589], ["Ga", "4i", 0.2948, 0, 0.3306], ["Sn", "2a", 0, 0, 0]], "relaxed_in": "r²SCAN", "starting_structure": "a calculated one from the Alexandria database"}, "values": {"unscreened_plasma_energy_of_free_electrons_eV": 5.24, "least_unscreened_plasma_energy_over_polarisations_eV": 4.9, "polarisation_of_plasmon_and_onset": "in the direction in which the crystal conducts best", "lowest_plasmon_eV": null, "interband_onset_eV": null, "reflectance_percent": {"450 nm": 51, "550 nm": 57, "633 nm": 60, "650 nm": 60}, "permittivity_at_633_nm": {"ε1": -6.4, "ε2": 16}, "interband_ε2": {"0.5 eV": 69, "0.75 eV": 46, "1 eV": 28, "1.25 eV": 26, "1.5 eV": 19, "2 eV": 16, "3 eV": 9.7, "5 eV": 6.2}, "plasmonic_quality_−ε1/ε2_at_633_nm": 0.4, "colour_CIELAB": {"L*": 80, "a*": 0, "b*": 6, "C*": 6}, "sunlight_absorbed_by_an_opaque_piece_percent": 35, "daylight_through_a_10_nm_film_percent": 29, "width_of_hyperbolic_range_eV": 0.0, "absorption_of_a_small_sphere_in_water_um2_per_um3": {"400 to 700 nm": 21, "700 to 1350 nm": 5.3}, "mean_interband_ε2_from_800_to_2500_nm": 35}, "ground_state": {"method": "r²SCAN", "program": "dft", "energy_above_hull_meV_per_atom": 35, "magnetic_order": "none"}, "notes_on_the_results": {"notes": ["The free electrons' plasma energy is 5.24 eV (5.8 along c, 4.9 along b and 4.9 perpendicular to the bc plane). The plasmon is given for light polarised in the direction in which the crystal conducts best. That polarisation's ε₁ first rises through zero at 6.62 eV, but with an ε₂ of 4.2 that is too damped to count as a plasmon. With such a loss a zero counts only if its width is under a fifth of its energy, and this one's width is more than that energy. That polarisation has no plasmon up to 24 eV.", "For light polarised in the direction in which the crystal conducts best, the ε₂ of the transitions between bands is already over 1 at 0.3 eV, the lowest energy that is looked at, so no onset is given.", "At 633 nm, depending on the polarisation, the reflectance runs from 58 to 62%, a contrast of 3 points by the unrounded values.", "The absorption of a small sphere of it in water has no strong, clear peak between 0.5 and 5 eV, but rises to 64 μm² per μm³ by 5 eV. The sphere's plasmon needs ε₁ near −3.5 and a small ε₂.", "From 4.49 eV to 5.52 eV, ε₁ is negative for one polarisation and positive for another, and that is the widest of several such stretches. But to count as hyperbolic it has to be larger in size than ε₂ in both, and no such range is 0.05 eV wide. Within that stretch it comes nearest at 5.04 eV, where ε is −0.55 + 6.5i at 45° from c and 0.38 + 6.0i at 25° from a."]}, "run_times": {"this_property": ["r²SCAN single point with independent-particle optics (11 atoms, 384 k-points, 187 bands, k·p interpolation between the k-points): 2.3 min on 16 vCPUs (Intel Xeon)."]}}